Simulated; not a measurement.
{"formula": "CaPd3B", "space_group": "Cmcm", "property": "Bader charges", "method": {"name": "r²SCAN, with Bader's analysis of the density", "program": "our DFT code", "known_error": "In our tests on over 100 crystals, our DFT code's and VASP's mean charges of an element differed by 0.01 e in the median, and by about 0.3 e at most, in perchlorates, where our DFT code's match a calculation with all the electrons."}, "notes": ["A Bader charge is not an oxidation state: in a salt it's usually smaller, and in an alloy it also counts how the atoms share the space.", "Our own script averages the atoms' charges, and gives any maximum of the density on a bond between two like atoms of a non-metal or metalloid to those atoms.", "Electrons between the atoms, as in an electride, count as an atom's unless the density has a maximum there."], "values": {"mean_charges_e": {"Ca": 1.41, "Pd": -0.46, "B": -0.01}, "mean_basin_volumes_Å3": {"Ca": 12.3, "Pd": 19.5, "B": 7.3}}, "structure": {"cell": {"a": 5.887, "b": 6.229, "c": 8.526}, "sites": [["Ca", "4c", 0, 0.4819, 0.25], ["Pd", "4c", 0, 0.9601, 0.25], ["Pd", "8d", 0.25, 0.25, 0], ["B", "4a", 0, 0, 0]], "relaxed_in": "r²SCAN", "starting_structure": "a calculated one from the Alexandria database"}, "ground_state": {"method": "r²SCAN", "program": "our DFT code", "energy_above_hull_meV_per_atom": 87, "magnetic_order": "none"}, "run_times": {"this_property": ["Our DFT code, r²SCAN single point with Bader charges (10 atoms, 576 k-points): 52 s on 4 vCPUs (Intel Xeon)."]}}